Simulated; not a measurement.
{"formula": "Hf2MoB2", "space_group": "Immm", "property": "Bader charges", "method": {"name": "r²SCAN, with Bader's analysis of the density", "program": "our DFT code", "known_error": "In our tests on over 100 crystals, our DFT code's and VASP's mean charges of an element differed by 0.01 e in the median, and by about 0.3 e at most, in perchlorates, where our DFT code's match a calculation with all the electrons."}, "notes": ["A Bader charge is not an oxidation state: in a salt it's usually smaller, and in an alloy it also counts how the atoms share the space.", "Our own script averages the atoms' charges, and gives any maximum of the density on a bond between two like atoms of a non-metal or metalloid to those atoms.", "Electrons between the atoms, as in an electride, count as an atom's unless the density has a maximum there.", "The values leave out spin–orbit coupling."], "caution": "The crystal's structure or ground state is in some doubt; see the notes after the results.", "structure": {"cell": {"a": 3.345, "b": 5.169, "c": 7.727}, "sites": [["Hf", "4i", 0, 0, 0.2851], ["Mo", "2b", 0, 0.5, 0.5], ["B", "4g", 0, 0.3244, 0]], "relaxed_in": "r²SCAN", "starting_structure": "a calculated one from the Alexandria database"}, "values": {"mean_charges_e": {"Hf": 1.45, "Mo": -0.33, "B": -1.29}, "mean_basin_volumes_Å3": {"Hf": 13.1, "Mo": 17.2, "B": 11.7}}, "ground_state": {"method": "r²SCAN", "program": "our DFT code", "energy_above_hull_meV_per_atom": 72, "magnetic_order": "none"}, "notes_on_the_results": {"notes": ["The remaining notes are on the crystal's structure and ground state.", "Another structure of this formula, one built by analogy with a form of Hf₂MoSi₂, in space group P4/mbm, lies 44 meV per atom below the crystal."]}, "run_times": {"this_property": ["Our DFT code, r²SCAN single point with Bader charges (5 atoms, 1,536 k-points): 29 s on 4 vCPUs (Intel Xeon)."]}}